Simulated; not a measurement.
{"material": "amorphous Al₄₉Si₃₃B₁₈ oxynitride with 39% N", "family": "silicate glasses and oxynitrides", "design": {"base": "Al", "second": "Si", "second_percent": 33, "third": "B", "third_percent": 18, "fourth": null, "fourth_percent": 0, "nitrogen": 39}, "nominal_atomic_percent": {"Al": 20.47, "B": 7.52, "N": 22.7, "O": 35.51, "Si": 13.79}, "method": "The learned potential PET-MAD-S 1.6 cooled 6 melts of about 101 atoms (starting temperature 4100 to 4400 K) at 110 to 120 K/ps, with its pressure corrected to DFT's, to 45% of their starting temperature, and then to 300 K in a few ps. r²SCAN+rVV10 then relaxed each glass's atoms and volume at 0 K. Springs kept the hot anions from pairing. So fast a quench leaves more disorder than a real glass has, and the composition may really crystallise or unmix. VASP then calculated the cells in r²SCAN+rVV10 at one k-point, without spin. A cell counts as relaxed if no force is over 0.15 eV/Å. A learned potential proposes how the ions follow a strain or a field, and directions in which it slides are pinned. That can leave one cell's modulus a fifth too high. The moduli are Voigt's averages, an upper bound. Neighbours are counted within 1.32 times the cation's usual distance to its three nearest anions, and their means are over the cations. The mean bond length averages each kind of bond's median. The formation energy is from the elements' crystals and molecules, whose runs had their own cutoff and k-meshes, with no correction. The electrons' responses are plain r²SCAN's. The spectrum is of independent electrons on a finer mesh, with the empty bands raised by HSE06's shift. Tauc's line is fitted where α is 30,000 to 200,000 per cm, and no gap is given where it ends well below the cells' lowest transitions. The index is at 633 nm, from ε∞ in a finite field, with that spectrum's dispersion.", "check_against_measurements": {"summary": "Against measurements on dense films and bulk glasses of oxides and oxynitrides, this method's mean error, and its root-mean-square error in a change, were: density 1% low and 5% (45 cases); Young's modulus 18% low and 21% (29 cases); index 1% high and 3% (34 cases); dielectric constant κ 3% low and 37% (76 cases); Tauc gap 13% low and 23% (31 cases, and 1 with no value). Over amorphous materials of all sorts, they were 1% high and 2% for 50 bond lengths, and 1% high and 13% for 53 coordination numbers. No formation energy or thermal conductivity was compared.", "properties": {"density": {"bar": "met", "least_change_taken_as_resolved": "12%"}, "Young's modulus": {"bar": "missed, with an error in a change of 21% (23% among films), against a bar of 11% and 64% for predicting no change", "least_change_taken_as_resolved": "26%"}, "refractive index": {"bar": "missed, with an error in a change of 4.1% among films, against a bar of 3.5% and 19% for predicting no change", "least_change_taken_as_resolved": "7%"}, "dielectric constant κ": {"bar": "missed, with an error in a change of 37% (45% among films), against a bar of 15% and 90% for predicting no change", "least_change_taken_as_resolved": "57%"}, "Tauc gap": {"bar": "missed, with an error in a change of 23%, against a bar of 9% and 39% for predicting no change", "least_change_taken_as_resolved": "26%"}, "mean bond length": {"bar": "missed, with an error in a change of 2.7% among films, against a bar of 2% and 22% for predicting no change", "least_change_taken_as_resolved": "4%"}, "mean coordination number": {"bar": "missed, with an error in a change of 13% (15% among films), against a bar of 10% and 69% for predicting no change", "least_change_taken_as_resolved": "17%"}}}, "caution": "Some of these results are doubtful; see the notes after them.", "density_g_per_cm3": {"mean": 2.837, "standard_error": 0.042, "cells": 6}, "youngs_modulus_gpa": {"mean": 156.978, "standard_error": 7.699, "cells": 6}, "refractive_index": {"mean": 1.775, "standard_error": 0.017, "cells": 4}, "static_dielectric_constant": {"mean": 7.395, "standard_error": 0.429, "cells": 4}, "tauc_gap_ev": {"mean": 5.302, "standard_error": 0.061, "cells": 4}, "mean_coordination": {"mean": 4.004, "standard_error": 0.022, "cells": 6}, "mean_bond_length_angstrom": {"mean": 1.735, "standard_error": 0.003, "cells": 6}, "formation_energy_ev_per_atom": {"mean": -2.216, "standard_error": 0.012, "cells": 6}, "reuss_lower_bound_on_youngs_modulus_gpa": 149.348, "neighbours": {"Al": {"N": {"number": 1.685, "median_distance_angstrom": 1.884}, "O": {"number": 2.734, "median_distance_angstrom": 1.819}}, "B": {"N": {"number": 1.674, "median_distance_angstrom": 1.432}, "O": {"number": 1.196, "median_distance_angstrom": 1.389}}, "N": {"Al": {"number": 1.514, "median_distance_angstrom": 1.884}, "B": {"number": 0.558, "median_distance_angstrom": 1.432}, "Si": {"number": 1.196, "median_distance_angstrom": 1.721}}, "O": {"Al": {"number": 1.569, "median_distance_angstrom": 1.819}, "B": {"number": 0.255, "median_distance_angstrom": 1.389}, "Si": {"number": 0.796, "median_distance_angstrom": 1.648}}, "Si": {"N": {"number": 1.964, "median_distance_angstrom": 1.721}, "O": {"number": 2.048, "median_distance_angstrom": 1.648}}}, "spectrum": {"note": "Near and below the gap it includes the defect states that so fast a quench leaves.", "photon_energy_ev": [4.3, 4.8, 5.3, 5.8, 6.3, 6.8, 7.3, 7.8, 8.3], "epsilon_2": [0.002, 0.004, 0.039, 0.14, 0.387, 0.787, 1.226, 1.631, 2.101]}, "notes_on_the_results": {"known_limit": "Over the 6 cells of amorphous Al₄₉Si₃₃B₁₈ oxynitride with 39% N, 7 of the 46 B atoms have only two neighbours. The learned potential's fast quench often leaves such atoms, so boron's coordination here, and the properties that depend on it, needn't be a real glass's.", "remarks": ["HSE06's highest filled and lowest empty levels at Γ, which may be a defect's, lie 4.52, 4.25, 4.40, 4.69 eV apart in the cells. It puts the six levels on each side of the gap 0.93 eV further apart, on average, than r²SCAN does.", "Tauc's line is fitted to the cells' mean r²SCAN spectrum of independent electrons, raised by that much, where α is 30,000 to 200,000 cm⁻¹. α first reaches 10,000 cm⁻¹ at 5.60 eV and 100,000 cm⁻¹ at 6.70 eV.", "The cells' own indices are 1.728, 1.800, 1.798, 1.771, and those cells' mean density is 2.843 g/cm³."]}, "run_times": ["melt and quench on the learned potential PET-MAD-S 1.6 (with VASP's single points, to correct its pressure), 6 runs (98 to 103 atoms): 6,692 to 10,998 s each on 4 vCPUs (AMD EPYC).", "r²SCAN+rVV10 relaxation in VASP, 6 runs (98 to 103 atoms): 268 to 531 s each on 16 vCPUs (AMD EPYC).", "r²SCAN response to a field in VASP, 4 runs (98 to 103 atoms): 541 to 1,052 s each on 16 vCPUs (AMD EPYC, Intel Xeon).", "r²SCAN+rVV10 force constants in VASP, 4 runs (98 to 103 atoms): 542 to 632 s each on 16 vCPUs (AMD EPYC).", "r²SCAN+rVV10 elastic constants in VASP, 6 runs (98 to 103 atoms): 479 to 754 s each on 16 vCPUs (AMD EPYC, Intel Xeon).", "HSE06 levels in VASP, 4 runs (98 to 103 atoms): 77 to 130 s each on 16 vCPUs (AMD EPYC, Intel Xeon).", "r²SCAN optical spectrum in VASP, 4 runs (98 to 103 atoms): 243 to 653 s each on 16 vCPUs (AMD EPYC)."]}